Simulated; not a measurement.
{"formula": "TiRhSi", "space_group": "P-62m", "property": "electric field gradients and quadrupole couplings", "method": {"name": "r²SCAN", "program": "dft", "known_error": "In our tests on 74 crystals, 83 quadrupole couplings of various elements lay typically 10% from the measured ones, and within 25% four times in five, though small ones can be far off."}, "notes": ["The gradients are for atoms at rest. Vzz is the tensor's principal value of largest size. A coupling is the size of eQVzz/h, for the isotope's tabulated quadrupole moment Q (Stone, IAEA, INDC(NDS)-0833, 2021). A site's number counts its element's sites in the structure's order."], "caution": "Some of these results are doubtful; see the notes after them.", "values": {"sites": {"Ti": {"Vzz_1e21_V_per_m2": 0.46, "asymmetry": 0.05, "Vzz_axis": "along c", "isotope": "49Ti", "quadrupole_coupling_size_MHz": 2.76, "highest_NQR_line_MHz": 0.592}, "Rh": {"Vzz_1e21_V_per_m2": -1.33, "asymmetry": 0.39}, "Si1": {"Vzz_1e21_V_per_m2": -2.91, "asymmetry": 0.0}, "Si2": {"Vzz_1e21_V_per_m2": -0.04, "asymmetry": 0.0}}}, "structure": {"cell": {"a": 6.277, "c": 3.773}, "sites": [["Ti", "3f", 0.4284, 0, 0], ["Rh", "3g", 0.748, 0, 0.5], ["Si", "1a", 0, 0, 0], ["Si", "2d", "1/3", "2/3", 0.5]], "relaxed_in": "r²SCAN", "starting_structure": "a calculated one from the Alexandria database"}, "ground_state": {"method": "r²SCAN", "program": "dft", "energy_above_hull_meV_per_atom": 22, "magnetic_order": "none"}, "notes_on_the_results": {"notes": ["At Rh, Si1 and Si2, a coarser mesh of k-points may change the gradient by up to a quarter, or by 0.04 × 10²¹ V/m² where it is small.", "The remaining notes are on the crystal's structure and ground state.", "The crystal lies 22 meV per atom above another structure of this formula, one from the Materials Project in space group Pnma."]}, "run_times": {"this_property": ["r²SCAN single point with electric field gradients (9 atoms, 3,718 k-points): 16 s on 16 vCPUs (AMD EPYC).", "r²SCAN single point with electric field gradients (9 atoms, 1,700 k-points): 36 s on 4 vCPUs (Intel Xeon).", "Together these used 6.7 vCPU-minutes."]}}